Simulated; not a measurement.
{"formula": "Ti4InSbN2", "space_group": "P-6m2", "property": "electric field gradients and quadrupole couplings", "method": {"name": "r²SCAN", "program": "dft", "known_error": "In our tests on 74 crystals, 83 quadrupole couplings of various elements lay typically 10% from the measured ones, and within 25% four times in five, though small ones can be far off."}, "notes": ["The gradients are for atoms at rest. Vzz is the tensor's principal value of largest size. A coupling is the size of eQVzz/h, for the isotope's tabulated quadrupole moment Q (Stone, IAEA, INDC(NDS)-0833, 2021). A site's number counts its element's sites in the structure's order.", "Spin–orbit coupling is left out, which can move the gradients at and beside In and Sb. In our tests it moved some heavy elements' by next to nothing, and Bi's in Bi₂Se₃ by over half."], "caution": "Some of these results are doubtful; see the notes after them.", "values": {"sites": {"Ti1": {"Vzz_1e21_V_per_m2": 1.64, "asymmetry": 0.0, "isotope": "49Ti", "quadrupole_coupling_size_MHz": 9.8, "highest_NQR_line_MHz": 2.1}, "Ti2": {"Vzz_1e21_V_per_m2": 2.17, "asymmetry": 0.0, "isotope": "49Ti", "quadrupole_coupling_size_MHz": 12.9, "highest_NQR_line_MHz": 2.77}, "In": {"Vzz_1e21_V_per_m2": -25.2, "asymmetry": 0.0, "isotope": "115In", "quadrupole_coupling_size_MHz": 470, "highest_NQR_line_MHz": 78.4}, "Sb": {"Vzz_1e21_V_per_m2": -20.0, "asymmetry": 0.0, "Vzz_axis": "along c", "isotope": "121Sb", "quadrupole_coupling_size_MHz": 263, "highest_NQR_line_MHz": 78.8}, "N": {"Vzz_1e21_V_per_m2": -0.4, "asymmetry": 0.0, "isotope": "14N", "quadrupole_coupling_size_MHz": 0.196, "highest_NQR_line_MHz": 0.147}}}, "structure": {"cell": {"a": 3.181, "c": 13.25}, "sites": [["Ti", "2g", 0, 0, 0.3361], ["Ti", "2h", "1/3", "2/3", 0.1795], ["In", "1a", 0, 0, 0], ["Sb", "1d", "1/3", "2/3", 0.5], ["N", "2i", "2/3", "1/3", 0.2563]], "relaxed_in": "r²SCAN", "starting_structure": "a calculated one from the Open Quantum Materials Database"}, "ground_state": {"method": "r²SCAN", "program": "dft", "energy_above_hull_meV_per_atom": 85, "magnetic_order": "none"}, "notes_on_the_results": {"notes": ["By Löwdin's projections, Sb's p orbital along the axis of Vzz holds 1.38 electrons, and the two across it 1.13 each on average. These counts move charge from anions to cations, so they compare only between sites with like neighbours, and to about 0.03 electron. In our tests such counts followed large changes of a gradient, but not always those of about 10%.", "At Ti1, Ti2, In and N, a coarser mesh of k-points may change the gradient by up to a quarter, or by 0.04 × 10²¹ V/m² where it is small."]}, "run_times": {"this_property": ["r²SCAN single point with electric field gradients (8 atoms, 4,732 k-points): 13 s on 16 vCPUs (AMD EPYC).", "r²SCAN single point with electric field gradients (8 atoms, 2,000 k-points): 48 s on 4 vCPUs (Intel Xeon).", "r²SCAN single point (8 atoms, 1,024 k-points, spin-polarised): 4.1 min on 4 vCPUs (Intel Xeon).", "Together these used 23 vCPU-minutes."]}}